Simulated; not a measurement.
{"formula": "BaSr4Au2O8", "space_group": "I4/mmm", "property": "point defect", "of": {"defect": "V on Sr's site"}, "method": {"name": "HSE06 supercell at one k-point, with the atoms held where r²SCAN left them after a search in PBEsol, and corrected for its size", "program": "VASP 6.6.1, with our DFT code for the band gap and the permittivities, and pydefect 0.10.1 for the correction", "known_error": "Twelve levels of V to Ni in five semiconductors, none an oxide or halide, lay 0.2 eV too near the valence band on average and up to 0.75."}, "notes": ["Charges from +3 to −3 were calculated, in a supercell of 60 atoms whose images lie 10.7 Å apart. There, at one mean-value k-point, away from Γ, VASP relaxed 43 defect structures with PBEsol, and then, with r²SCAN, the best at each charge that the defect held. A relaxation stops, often at its first step in the second functional, once it is predicted to gain under 4 meV more in the first or 8 meV in the second, and that gain is counted. One that runs out of steps may have up to 50 meV left. The size correction (after Kumagai and Oba) uses a static permittivity of 12.4 to 13.4 by axis.", "Only the nearest neighbours are listed, so longer bonds may be left out.", "The remaining notes are on the crystal's structure and ground state.", "In our tests on compounds of Rh, Ir, Pd, Pt or Au with oxygen or a halogen, the gap in r²SCAN was typically 30 to 50% narrower than HSE06's, which may itself be too wide."], "caution": "Some of these results are doubtful; see the notes after them.", "structure": {"cell": {"a": 8.434, "c": 6.584}, "sites": [["Ba", "2a", 0, 0, 0], ["Sr", "8h", 0.2784, 0.2784, 0], ["Au", "4d", 0, 0.5, 0.25], ["O", "16n", 0, 0.2603, 0.2432]], "relaxed_in": "r²SCAN", "starting_structure": "a calculated one, made by putting other elements into a structure from the Materials Project or the Crystallography Open Database and relaxing it with the learned potential PET-OMat"}, "values": {"host_band_gap_eV": 3.02, "stable_charges": null, "transition_levels": [{"charges": "+3/+2", "above_valence_band_eV": 0.11, "below_conduction_band_eV": 2.91}, {"charges": "+2/+1", "above_valence_band_eV": 0.83, "below_conduction_band_eV": 2.19}, {"charges": "+1/0", "above_valence_band_eV": 1.32, "below_conduction_band_eV": 1.7}, {"charges": "0/-3", "above_valence_band_eV": null, "below_conduction_band_eV": null}]}, "ground_state": {"method": "r²SCAN", "program": "our DFT code", "energy_above_hull_meV_per_atom": 0, "magnetic_order": "none"}, "notes_on_the_results": {"notes": ["VASP then ran HSE06 on seven of the defect's structures and on the perfect cell, with the atoms held. Those are the states that were stable in r²SCAN or might become so, with any other spin that lay lowest in PBEsol but that neither of the two could hold, and the hybrid hasn't tested any other charge. The valence-band top is the perfect cell's highest level, moved by r²SCAN's step from its k-point to the true top, and the gap of 3.0 eV is HSE06's by our DFT code. These values leave out spin–orbit coupling, which narrows the ground state's gap by 0.04 eV.", "The study in r²SCAN has these doubts. The closed shell at a charge of −1 came out unstable beside a stable open one, from whose structure it wasn't started. So a lower form or spin of it may have been missed, and its energy and levels aren't settled. The hybrid ran only on its structures, so a level beside a charge of −1 isn't settled here either.", "As the Fermi level rises through the gap, the defect's charge seems to go from +3 to +2, then +1, then 0, then −3. (+3/+2) lies 0.11 eV above the valence-band top and 2.91 eV below the conduction-band bottom. (+2/+1) lies 0.83 eV above the valence-band top and 2.19 eV below the conduction-band bottom. (+1/0) lies 1.32 eV above the valence-band top and 1.70 eV below the conduction-band bottom. (0/−3) isn't settled, and came out 2.90 eV above the valence-band top and 0.12 eV below the conduction-band bottom. It takes more than one electron at once (negative U), and there the charge −1 lies 0.79 eV higher and −2 lies 0.28 eV higher.", "Counting from the valence-band top, the study from r²SCAN's energies, in the same gap, has (+3/+1) at 0.56 eV; (+1/0) at 1.79 eV; (0/−3) at 2.87 eV. Not all of that study's levels are settled.", "At a charge of +3, it has 5 O at 1.78 to 1.93 Å, where Sr had 8 O at 2.54 to 2.85 Å (of which 3 O are now 3.37 to 3.49 Å away), and lies 0.6 Å off the site, and one O atom has moved 1.3 Å towards the defect's site. At a charge of +2, with one unpaired electron and 88% of the atoms' spin on one V, it has 5 O at 1.83 to 2.02 Å, where Sr had 8 O at 2.54 to 2.85 Å (of which 3 O are now 3.37 to 3.49 Å away), and lies 0.5 Å off the site, and one O atom has moved 1.2 Å towards the defect's site. At a charge of +1, it has 5 O at 1.68 to 2.07 Å, where Sr had 8 O at 2.54 to 2.85 Å (of which 3 O are now 3.54 to 3.75 Å away), and lies 0.8 Å off the site, and one O atom has moved 2.3 Å off its site. At a charge of 0, with one unpaired electron and 90% of the atoms' spin on one V, it has 5 O at 1.70 to 2.10 Å, where Sr had 8 O at 2.54 to 2.85 Å (of which 3 O are now 3.52 to 3.72 Å away), and lies 0.8 Å off the site, and one O atom has moved 2.4 Å off its site. At a charge of −3, it has 4 O at 1.65 to 1.81 Å, where Sr had 8 O at 2.54 to 2.85 Å (of which 4 O are now 3.43 to 4.18 Å away), and lies 1.2 Å off the site, and 2 O atoms have moved 2.3 to 2.4 Å off their sites.", "At a charge of −2, HSE06 leaves a force of 1.3 eV/Å, net of any in the perfect cell, on an atom of a localised state that misses being stable by 0.28 eV, so that state might gain up to some tenths of an eV by relaxing.", "At a charge of −3 at least one starting structure didn't settle, or rearranged the whole cell, and is left out. Where V has a partly filled d or f shell, its levels are less sure, since its structures and spins come from semilocal functionals, and a hybrid too can misplace such a shell. That near the valence-band top, and at so high a charge, (+3/+2) may not lie in the gap at all, given the error of the correction for the cell's size. That near the conduction-band bottom, and at so high a charge, (0/−3) may not lie in the gap at all, given the error of the correction for the cell's size.", "HSE06 often makes so wide a gap too narrow, by a few tenths of an eV or, in the widest, by over 2 eV, so levels may lie further from one edge or both than is given, and one just inside the true gap may be missed."]}, "run_times": {"this_property": ["Our DFT code, r²SCAN single point (15 atoms, 45 k-points): 9 s on 4 vCPUs (Intel Xeon).", "Our DFT code, HSE06 single point with band energies (15 atoms, 45 k-points, bands at 1 k-point): 44 s on 16 vCPUs (AMD EPYC).", "Our DFT code, r²SCAN single point with band energies (15 atoms, 5×5×5 k-mesh, bands at 4 k-points): 12 s on 4 vCPUs (Intel Xeon).", "Our DFT code, r²SCAN DFPT Γ-point phonons, permittivity and Born charges with their ground state (15 atoms, 4×4×4 k-mesh, further k-points of its own for the field's response): 43 s on 16 vCPUs (AMD EPYC).", "pydefect, finite-size charge corrections, 51 runs: 2 to 4 s each on 4 vCPUs, summing to 2.2 min.", "Its runs, timed or not, include those on the perfect crystal, and the semilocal search for the defect's structures."]}}